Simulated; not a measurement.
{"formula": "EuPd2", "space_group": "Fd-3m", "property": "orbital make-up of the electronic states", "method": {"name": "r²SCAN, with Löwdin's projections of the states", "program": "our DFT code", "known_error": "In our tests on 61 crystals, our DFT code and VASP agreed within 0.05 eV on a centre and 1 point on a share nine times in ten, but another choice of orbitals often changes a share by 10 to 60% of itself, and typically moves a centre by 0.1 eV, or by 0.3 for an early metal's d and 0.7 for a metal's p."}, "notes": ["Our DFT code projects the states on free atoms' orbitals, made orthogonal by Löwdin's method, and our own script averages over energy, so counts and shares are approximate.", "A shell's centre is the mean energy of the middle 80% of its filled states, over all its element's atoms, and its marks are the means around their 10% and 90% points. Its count includes its share of the bonds, so a formally empty shell has one too.", "Energies are from the Fermi level, and states are counted down to −12 eV, or −17 for Eu 5d. A shell may have gaps between its marks, so its centre is a mean and needn't be a level. Weight in a distant band can pull a mark far out, and the centre too.", "Densities of states are of both spins, and are converged to about 5%, except beside narrow peaks and in dips. Those at the Fermi level are averaged over about 0.1 eV, so beside a steep edge they take in its tail.", "The rest of the states lies in shells that aren't named, such as most elements' outer s, or in no orbital, as between the atoms. Most metals' empty p shells aren't projected on, so their neighbours' counts and shares take in part of that weight.", "The d shell of Eu is wide enough to take in part of the neighbours' states, so its weight in the filled states and at the Fermi level can be too high.", "These states are calculated without spin–orbit coupling, which would split Eu 4f.", "The remaining notes are on the crystal's structure and ground state.", "r²SCAN puts Eu's filled 4f levels too high, which narrows the gap of a compound of divalent Eu or closes it, and its volume can be 5% too small.", "r²SCAN can choose the wrong magnetic order in a metal."], "structure": {"origin_choice": 2, "cell": {"a": 7.762}, "sites": [["Eu", "8a", 0.125, 0.125, 0.125], ["Pd", "16d", 0.5, 0.5, 0.5]], "relaxed_in": "r²SCAN", "starting_structure": "a calculated one from the Materials Project"}, "values": {"filled_shells": {"Eu 5d": {"electrons_per_atom": 1.6, "centre_eV": -2.75, "lower_mark_eV": -4.4, "upper_mark_eV": -0.7}, "Eu 4f": {"electrons_per_atom": 6.8, "centre_eV": -0.32, "lower_mark_eV": -0.5, "upper_mark_eV": -0.2}, "Pd 4d": {"electrons_per_atom": 9.3, "centre_eV": -2.84, "lower_mark_eV": -4.3, "upper_mark_eV": -1.3}}, "states_at_the_fermi_level_per_eV_per_atom": 0.62, "mean_states_per_eV_per_atom_in_ranges_from_the_fermi_level": {"−1.5 to 0 eV": 2.13, "−0.3 to 0 eV": 3.71, "0 to 0.3 eV": 0.52, "0 to 1.5 eV": 0.44}, "shares_at_the_fermi_level_percent": {"Eu 4f": 42, "Pd 4d": 26, "Eu 5d": 15, "the rest": 17}, "states_at_the_fermi_level_per_eV_per_atom_of_its_element": {"Eu 5d": 0.28, "Eu 4f": 0.78, "Pd 4d": 0.24}}, "ground_state": {"method": "r²SCAN", "program": "our DFT code", "energy_above_hull_meV_per_atom": 0, "magnetic_order": "ferromagnetic"}, "notes_on_the_results": {"notes": ["Within 1.5 eV of the Fermi level the density of states, per eV and atom and averaged over about 0.1 eV, is highest (7.82) at −0.30 eV. It stays above half of that from −0.47 to −0.18 eV. Within 1.5 eV of the Fermi level it is lowest (0.33) at +0.65 eV."]}, "run_times": {"this_property": ["Our DFT code, r²SCAN single point with density of states (6 atoms, 8×8×8 k-mesh, 15×15×15 k-mesh for the density of states, spin-polarised): 13 s on 16 vCPUs (AMD EPYC)."]}}